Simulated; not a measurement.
{"formula": "PdAg3Zn4", "space_group": "Pmna", "property": "optical response and colour of a metal", "method": {"name": "r²SCAN", "program": "dft", "known_error": "In our tests on 21 metals, its reflectance near 633 nm missed the measured one by 4 percentage points in the median, but by 19 to 28 in copper, TiN and AuAl₂, and in an earlier test by 38 in VN."}, "notes": ["The spectrum is that of independent particles, without local fields or spin–orbit coupling. The free electrons' damping isn't calculated, but taken as 0.1 eV. The transitions between bands are smeared by 0.1 eV, and their lifetimes, which would smooth peaks and dips, are left out.", "A reflectance is a flat surface's at normal incidence, and the colour is that of its mirror reflection in daylight. They and ε are means over polarisations. The film is free-standing and has that mean ε, and the sunlight is AM1.5G. The sphere is far smaller than the wavelength, and a value for a range is a mean over photon energy.", "r²SCAN puts the filled d bands of Ag too high, so any transitions from them begin too low, in a true metal by some tenths of an eV.", "The lowest plasmon is taken as the first energy at which ε₁ rises through zero with an ε₂ under 2, or under 5 if that zero is sharp. The strongest peak of energy loss can lie far higher. Over 8 eV ε₁ often grazes zero, so the plasmon can be many eV wide, and another zero could have counted. Its energy hasn't been tested against measurement."], "structure": {"cell": {"a": 7.997, "b": 5.629, "c": 5.443}, "sites": [["Pd", "2a", 0, 0, 0], ["Ag", "2d", 0, 0.5, 0], ["Ag", "4g", 0.25, 0.2582, 0.25], ["Zn", "2b", 0.5, 0, 0], ["Zn", "2c", 0.5, 0.5, 0], ["Zn", "4g", 0.25, 0.7687, 0.25]], "relaxed_in": "r²SCAN", "starting_structure": "a calculated one from the Alexandria database"}, "values": {"unscreened_plasma_energy_of_free_electrons_eV": 6.6, "least_unscreened_plasma_energy_over_polarisations_eV": 6.17, "polarisation_of_plasmon_and_onset": "none, as they are those of the mean ε", "lowest_plasmon_eV": 9.35, "interband_onset_eV": null, "reflectance_percent": {"450 nm": 60, "550 nm": 64, "633 nm": 75, "650 nm": 76}, "permittivity_at_633_nm": {"ε1": -14, "ε2": 11}, "interband_ε2": {"0.5 eV": 99, "0.75 eV": 67, "1 eV": 39, "1.25 eV": 19, "1.5 eV": 13, "2 eV": 10, "3 eV": 10, "5 eV": 3.9}, "plasmonic_quality_−ε1/ε2_at_633_nm": 1.3, "colour_CIELAB": {"L*": 85, "a*": 5, "b*": 5, "C*": 7}, "sunlight_absorbed_by_an_opaque_piece_percent": 23, "daylight_through_a_10_nm_film_percent": 32, "width_of_hyperbolic_range_eV": 0.0, "absorption_of_a_small_sphere_in_water_um2_per_um3": {"400 to 700 nm": 19, "700 to 1350 nm": 2.2}, "mean_interband_ε2_from_800_to_2500_nm": 43}, "ground_state": {"method": "r²SCAN", "program": "dft", "energy_above_hull_meV_per_atom": 79, "magnetic_order": "none"}, "notes_on_the_results": {"notes": ["The free electrons' plasma energy is 6.60 eV (6.8 along a, 6.2 along b and 6.8 along c). With the transitions between bands, the lowest plasmon lies at 9.35 eV, where the mean ε₁ rises through zero and ε₂, with the free electrons' part, is 1.9.", "The mean ε₂ of the transitions between bands is already over 1 at 0.3 eV, the lowest energy that is looked at, so no onset is given. A clear window, in which it stays under 1 just above the plasmon, is looked for only where the plasmon lies under 5 eV.", "At 633 nm, depending on the polarisation, it reflects 74% along a, 71% along b and 78% along c, a contrast of 7 points.", "The absorption of a small sphere of it in water has no strong, clear peak between 0.5 and 5 eV, but rises to 125 μm² per μm³ by 5 eV. The sphere's plasmon needs ε₁ near −3.5 and a small ε₂."]}, "run_times": {"this_property": ["r²SCAN single point with independent-particle optics (16 atoms, 240 k-points, 120-point k-mesh for the optics, 209 bands, k·p interpolation between the k-points): 4.6 min on 4 vCPUs (Intel Xeon)."]}}